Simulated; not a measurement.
{"formula": "RuRh2Ga4", "space_group": "I4/mmm", "property": "relaxed structure and formation energy", "method": {"name": "r²SCAN", "program": "dft", "known_error": "On alloys and other crystals with few anions or none in our tests, it missed measured formation enthalpies by 0.05 eV per atom and volumes by 1.5% on average. Its competing phases and elements may have used any of our builds. Put on one zero, their energies agreed within 0.13 meV per atom in nine of ten, but about one magnetic run in fifty ended in another state."}, "notes": ["A learned potential took the relaxation's first steps, and DFT finished it. No distortion of lower symmetry was looked for, except any that an order of spins or orbitals brings, so the crystal may be unstable against one.", "The hull is built from a list of measured and predicted phases of these elements, in the same method. Most of those were relaxed by a learned potential and then loosely by DFT, which in a few left the potential's cell as it was.", "In our tests the cohesive energies of 22 transition metals missed by 0.4 eV per atom on average, and a compound carries its elements' errors in proportion.", "The states at the Fermi level are averaged over about 0.1 eV.", "The formation energy is relative to hcp Ru, fcc Rh and α-Ga.", "Our list of phases has no other structure of this formula, so none was compared."], "structure": {"cell": {"a": 5.904, "c": 5.979}, "sites": [["Ru", "2a", 0, 0, 0], ["Rh", "4c", 0, 0.5, 0], ["Ga", "8f", 0.25, 0.25, 0.25]], "relaxed_in": "r²SCAN", "before_relaxation": {"source": "a calculated one from the Alexandria database", "space_group": "I4/mmm", "cell": {"a": 5.967, "c": 6.048}, "sites": [["Ru", "2a", 0, 0, 0], ["Rh", "4c", 0, 0.5, 0], ["Ga", "8f", 0.25, 0.25, 0.25]]}}, "values": {"formation_energy_eV_per_atom": -0.554, "energy_above_hull_meV_per_atom": 54, "cohesive_energy_eV_per_atom": 4.63, "band_gap_eV": 0.0, "states_at_fermi_level_per_eV_per_atom": 0.51, "unenhanced_sommerfeld_coefficient_mJ_per_K2_per_mol_of_atoms": 1.2, "density_g_per_cm3": 9.33, "volume_Å3_per_atom": 14.89, "magnetic_order": "none", "dimensions_of_bonding": 3, "is_polar": false, "nearest_neighbours_Å": {"Rh–Ga": 2.57, "Ru–Ga": 2.57}, "neighbours": {"Ru": "8 Ga at 2.57 Å and 4 Rh at 2.95 Å [distorted cuboctahedron]", "Rh": "8 Ga at 2.57 Å, 2 Ru at 2.95 Å and 2 Rh at 2.99 Å [distorted cuboctahedron]", "Ga": "2 Ru at 2.57 Å, 4 Rh at 2.57 Å and 6 Ga (4 at 2.95 and 2 at 2.99 Å)"}, "lowest_mixture_of_other_formulas": [{"formula": "RuRh5Ga6", "space_group": "Immm", "share_of_atoms": 0.527, "formation_energy_eV_per_atom": -0.695, "structure_is_from": "Alexandria"}, {"formula": "RuGa2", "space_group": "Fddd", "share_of_atoms": 0.297, "formation_energy_eV_per_atom": -0.439, "structure_is_from": "the Materials Project"}, {"formula": "Rh3Ga5", "space_group": "P-1", "share_of_atoms": 0.176, "formation_energy_eV_per_atom": -0.633, "structure_is_from": "the Materials Project"}], "energy_above_that_mixture_meV_per_atom": 54}, "notes_on_the_results": {"notes": ["No lower state came from starting with parallel or opposed spins."]}, "run_times": {"relaxation_and_ground_state": ["The learned potential PET-MAD, first guess at the structure, which DFT may not use (7 atoms): 18 s on 4 vCPUs (AMD EPYC).", "r²SCAN single point, 12 runs: from 5 s (7 atoms, 7×7×7 k-mesh, light settings) to 56 s (14 atoms, 144 k-points, spin-polarised, light settings) on 4 vCPUs (AMD EPYC), summing to 3.8 min.", "r²SCAN relaxation (7 atoms, 8×8×8 k-mesh, 5 steps): 14 s on 4 vCPUs (AMD EPYC).", "r²SCAN single point with band energies (7 atoms, 8×8×8 k-mesh, bands at 197 k-points): 16 s on 4 vCPUs (AMD EPYC).", "Together these used 18 vCPU-minutes."]}}